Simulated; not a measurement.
{"formula": "C4H5NO2S2", "space_group": "P2_12_12_1", "property": "relaxed structure and formation energy", "method": {"name": "r²SCAN+rVV10", "program": "dft", "known_error": "On molecular and organic crystals with hydrogen in our tests, none with a Hubbard U, it put 14 formation energies 0.1 eV per atom below their measured enthalpies, and made volumes 5% too small, on average. Its competing phases and elements may have used any of our builds. Put on one zero, their energies agreed within 0.13 meV per atom in nine of ten, but about one magnetic run in fifty ended in another state."}, "notes": ["The hull is built from a list of measured and predicted phases of these elements, in the same method. Most of those were relaxed by a learned potential and then loosely by DFT, which in a few left the potential's cell as it was.", "The formation energy leaves out zero-point energy, which matters with so much hydrogen, and in our tests those of compounds rich in N–H bonds lay 0.06 to 0.19 eV per atom below their measured enthalpies.", "The cohesive energy is relative to free atoms, and not to free molecules.", "An organic compound can lie far above the hull and still keep, since its bonds change only over high barriers.", "The groups are judged by their atoms' distances, and leave out bonds to metals.", "A label such as C1 counts that element's sites, in the structure's order.", "The formation energy is relative to graphite, H₂ molecules, O₂ molecules, N₂ molecules and orthorhombic S₈.", "Our list of phases has no other structure of this formula, so none was compared.", "In a crystal of molecules, the gap in r²SCAN+rVV10 was typically 35 to 45% narrower than by G₀W₀ in our tests."], "values": {"formation_energy_eV_per_atom": -0.35, "energy_above_hull_meV_per_atom": 174, "cohesive_energy_eV_per_atom": 4.58, "band_gap_eV": 3.13, "gap_is_direct": false, "least_direct_gap_eV": 3.15, "density_g_per_cm3": 1.82, "volume_Å3_per_atom": 10.63, "magnetic_order": "none", "covalent_groups_of_non_metals_per_formula_unit": {"C4H5NO2S2": 1}, "dimensions_of_bonding": 0, "is_polar": false, "nearest_neighbours_Å": {"H–O": 0.99, "H–N": 1.02, "C–H": 1.09, "C–O": 1.21, "C–N": 1.33, "C–S": 1.67}, "neighbours": {"C1": "1 H at 1.09 Å, 1 N at 1.45 Å and 2 C at 1.52 and 1.54 Å", "C2": "2 H at 1.09 Å (109° apart), 1 C at 1.54 Å and 1 S at 1.82 Å (C–C–S 106°)", "C3": "1 N at 1.33 Å and 2 S at 1.67 and 1.75 Å", "C4": "2 O at 1.21 and 1.32 Å (125° apart) and 1 C at 1.52 Å", "H1, H4 and H5": "1 C at 1.09 Å", "H2": "1 N at 1.02 Å, facing 1 O at 2.08 Å (N–H···O 126°)", "H3": "1 O at 0.99 Å, facing 1 S at 2.30 Å (O–H···S 149°)", "O1": "1 H at 0.99 Å and 1 C at 1.32 Å", "O2": "1 C at 1.21 Å", "N": "1 H at 1.02 Å and 2 C at 1.33 and 1.45 Å (C–N–C 118°)", "S1": "1 C at 1.67 Å", "S2": "2 C at 1.75 and 1.82 Å (92° apart)"}, "lowest_mixture_of_other_formulas": [{"formula": "(NH4)2SO4", "space_group": "Pna2_1", "share_of_atoms": 0.402, "formation_energy_eV_per_atom": -0.92, "structure_is_from": "the Materials Project"}, {"formula": "C", "share_of_atoms": 0.286}, {"formula": "(NH4)2S5", "space_group": "P2_1/c", "share_of_atoms": 0.134, "formation_energy_eV_per_atom": -0.3, "structure_is_from": "the Materials Project"}, {"formula": "H2O", "space_group": "R-3", "share_of_atoms": 0.107, "formation_energy_eV_per_atom": -1.067, "structure_is_from": "the Materials Project"}, {"formula": "S", "share_of_atoms": 0.071}], "energy_above_that_mixture_meV_per_atom": 174}, "measured": ["The calculation began from the structure of COD 2007781 (doi:10.1107/S0108270198006416).", "Measured: volume 11.33 Å³/atom (296 K, diffraction)."], "structure": {"cell": {"a": 4.928, "b": 7.615, "c": 15.862}, "sites": [["C", "4a", 0.0284, 0.1869, 0.1266], ["C", "4a", 0.0919, 0.1793, 0.2214], ["C", "4a", 0.1753, 0.0589, 0.6315], ["C", "4a", 0.1764, 0.3412, 0.0862], ["H", "4a", 0.0795, 0.6276, 0.243], ["H", "4a", 0.0857, -0.0016, 0.0295], ["H", "4a", 0.1493, 0.5875, 0.0734], ["H", "4a", 0.1894, 0.7026, 0.3837], ["H", "4a", 0.1475, 0.3063, 0.2477], ["O", "4a", 0.0357, 0.4884, 0.0932], ["O", "4a", 0.0998, 0.6702, 0.5547], ["N", "4a", 0.1252, 0.0235, 0.0912], ["S", "4a", 0.0104, 0.7257, 0.9054], ["S", "4a", 0.1216, 0.9705, 0.7316]], "relaxed_in": "r²SCAN+rVV10", "before_relaxation": {"source": "a measured one from the Crystallography Open Database", "space_group": "P2_12_12_1", "cell": {"a": 5.031, "b": 7.745, "c": 16.276}, "sites": [["C", "4a", 0.0453, 0.1892, 0.1246], ["C", "4a", 0.0993, 0.1775, 0.2175], ["C", "4a", 0.1618, 0.0524, 0.6293], ["C", "4a", 0.1882, 0.3423, 0.0875], ["H", "4a", 0.042, 0.627, 0.2567], ["H", "4a", 0.131, 0.008, 0.0407], ["H", "4a", 0.143, 0.561, 0.086], ["H", "4a", 0.146, 0.698, 0.386], ["H", "4a", 0.156, 0.294, 0.2395], ["O", "4a", 0.0505, 0.4861, 0.0979], ["O", "4a", 0.0981, 0.6656, 0.5542], ["N", "4a", 0.1467, 0.0297, 0.0898], ["S", "4a", 0.0224, 0.7147, 0.9054], ["S", "4a", 0.1201, 0.9678, 0.728]]}}, "notes_on_the_results": {"notes": ["DFT reaches this structure both by itself and after a learned potential has taken the relaxation's first steps. No distortion of lower symmetry was looked for, except any that an order of spins or orbitals brings, so the crystal may be unstable against one.", "Its volume ends 6% smaller than in the measured structure from which it began. The calculation leaves out thermal and zero-point expansion.", "The strongest bonds, judged by their lengths, form separate C₄H₅O₂NS₂ groups, and the shortest contact between those is H–O at 2.08 Å. Between atoms other than H it is O–N at 2.80 Å.", "No moments survive from a start with parallel spins.", "The band gap is indirect, from Γ to a point near k = (0.37, 0, 0). The least direct gap lies at Γ. Here k is in the reciprocal axes of the conventional cell."]}, "run_times": {"relaxation_and_ground_state": ["The learned potential PET-MAD, first guess at the structure, which DFT may not use (56 atoms): 21 s on 4 vCPUs (Intel Xeon).", "r²SCAN+rVV10 single point, 2 runs (56 atoms, 18 k-points, spin-polarised): 17 s each on 16 vCPUs (AMD EPYC).", "r²SCAN+rVV10 relaxation, 4 runs (56 atoms): from 19 s (12 k-points, 11 steps) to 37 s (18 k-points, 14 steps) on 16 vCPUs, summing to 1.7 min.", "r²SCAN+rVV10 single point with band energies, 2 runs (56 atoms, 24 k-points): 18 s (bands at 11 k-points) and 31 s (bands at 49 k-points) on 16 vCPUs.", "Together these used 50 vCPU-minutes."]}}